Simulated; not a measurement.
{"material": "ScNiSi on BP(001)", "family": "metallic compounds on III–V and II–VI semiconductors", "design": {"semiconductor": "BP", "face": "(001)", "contact": "ScNiSi"}, "name": "ScNiSi on BP(001)", "semiconductor": "BP", "semiconductor_face": "(001)", "contact": "ScNiSi", "contact_structure": "relaxed from COD 1523283", "contact_space_group": "Pnma", "spin": "none, so any magnetic order is left out", "terminating_element": null, "segregated_element": null, "method": "Periodic cells of alternating semiconductor and contact, each with two interfaces and its own orientation of the contact, which takes the strain. The learned potential PET-MAD chose each cell's endings and arrangement. Our DFT code then relaxed all but the semiconductor's middle in r²SCAN (PAW, 480 eV). A barrier joins r²SCAN's Fermi level to the bulk's HSE06 band edges through the electrostatic potential in that middle, with spin–orbit coupling in the valence edge. It and the interface energy are means of the cell's two interfaces. The interface energy is against the bulk semiconductor and the strained contact, whose strain energy is the learned potential's, at the chemical potentials given, which are in the middle of any range that is left free, and against the pure element for any added atoms. That with no reservoir has each cell at the potentials that favour it least, of those that the two crystals allow. A relaxation has settled once its forces are under 0.12 eV/Å and the next step promises under 0.03 eV, or once they are under 0.35 eV/Å and two steps have gained under 0.03 eV.", "check_against_measurements": {"summary": "This method failed its comparison with measurements on such contacts. Against 47 published barriers of cleanly laid contacts on III–V crystals, nearly all pure metals and two on an antimony-covered face, it was 0.30 eV off (root mean square), and 0.19 eV too low on average. The difference between two contacts on one crystal was 0.22 eV off, which is worse than the 0.17 eV of predicting none, though the difference between two semiconductors under one metal did beat that. These compounds, the ordered alloys and interface energies are unchecked. So these values are this method's, and aren't known to be a real contact's.", "properties": {}}, "notes": ["every interface is clean and at 0 K; the search lets the outer 3 to 4 Å of each crystal mix, which for a reactive metal can take up most or all of the contact, as that may be only 11 Å thick", "the search is short and can miss the lowest arrangement, and the barriers have no image lowering or band bending", "the k-mesh is shifted to leave out the zone's centre, so states at a band's very edge aren't sampled; a negative barrier means that the Fermi level lies in the band, and its size is rough", "VASP supplied the band edges' small steps from the k-mesh to the true extrema, and the spin–orbit shift"], "caution": "Some of these results are doubtful; see the notes after them.", "electron_barrier_eV": 1.19, "hole_barrier_eV": 0.76, "hse06_band_gap_eV": 1.95, "interface_energy_J_per_m2": 1.01, "interface_energy_with_no_reservoir_J_per_m2": 2.62, "values_are": "means over the cells", "cells_without_a_result": 0, "barrier_standard_error_eV": 0.1, "barrier_standard_error_is": "from the 0.14 eV by which such a contact's cells usually scatter", "chemical_potentials_against_the_elements_eV": {"B": -0.48, "P": -0.48, "Sc": -0.92, "Ni": -0.92, "Si": -0.92}, "cells": [{"contact_face": "(001)", "contact_strains_percent": [-0.9, -5.5], "area_angstrom2": 71.9, "formula": "B63Ni18P73Sc24Si18", "electron_barrier_eV": 1.27, "hole_barrier_eV": 0.68, "interface_energy_J_per_m2": 0.75, "k_mesh": [4, 4, 1], "largest_force_eV_per_angstrom": 0.088, "relaxation_settled": true, "thickest_mixed_layer_angstrom": 0.0, "contact_atoms": 60, "contact_atoms_over_3.6_angstrom_from_the_semiconductors": 43, "structure_from_the_learned_potential": {"lattice_angstrom": [[3.205, 6.409, 0.0], [-9.614, 3.205, 0.0], [-2.039, -0.353, 35.933]], "species": ["Si", "Si", "Si", "Ni", "Ni", "Ni", "Ni", "Ni", "Ni", "Si", "Si", "Si", "Sc", "Sc", "Sc", "Sc", "Sc", "Sc", "P", "P", "P", "P", "P", "P", "P", "P", "P", "B", "B", "B", "B", "B", "B", "B", "P", "P", "P", "P", "P", "P", "P", "B", "B", "B", "B", "B", "B", "B", "P", "P", "P", "P", "P", "P", "P", "B", "B", "B", "B", "B", "B", "B", "P", "P", "P", "P", "P", "P", "P", "B", "B", "B", "B", "B", "B", "B", "P", "P", "P", "P", "P", "P", "P", "B", "B", "B", "B", "B", "B", "B", "P", "P", "P", "P", "P", "P", "P", "B", "B", "B", "B", "B", "B", "B", "P", "P", "P", "P", "P", "P", "P", "B", "B", "B", "B", "B", "B", "B", "P", "P", "P", "P", "P", "P", "P", "B", "B", "B", "B", "B", "B", "B", "P", "P", "P", "P", "P", "P", "P", "B", "B", "B", "B", "B", "B", "B", "P", "P", "P", "P", "P", "P", "P", "Sc", "P", "Sc", "Sc", "Sc", "Sc", "Sc", "Si", "Si", "Si", "Ni", "Ni", "Ni", "Ni", "Ni", "Ni", "Si", "Si", "Si", "Sc", "Sc", "Sc", "Sc", "Sc", "Sc", "Si", "Si", "Si", "Ni", "Ni", "Ni", "Ni", "Ni", "Ni", "Si", "Si", "Si", "Sc", "Sc", "Sc", "Sc", "Sc", "Sc"], "cartesian_positions_angstrom": [[-7.312, 7.452, -15.209], [-5.232, 4.271, -15.203], [-3.061, 1.075, -15.196], [-1.019, 2.225, -14.985], [-3.236, 5.477, -14.966], [-5.352, 8.663, -14.916], [1.621, 6.117, -14.09], [-3.839, 2.915, -14.014], [-5.926, 6.085, -14.02], [-1.825, 4.048, -13.894], [-4.001, 7.258, -13.737], [0.321, 0.86, -13.73], [-1.267, 6.498, -12.968], [0.904, 3.352, -12.964], [-6.74, 3.519, -12.955], [-1.922, 1.909, -12.247], [-3.958, 5.042, -12.141], [-5.999, 8.06, -11.994], [1.031, 5.657, -12.007], [-4.57, 2.378, -11.938], [-8.016, 5.935, -10.305], [-1.657, 5.885, -10.273], [-7.941, 3.56, -10.268], [-4.837, 6.521, -10.193], [1.558, 6.709, -10.191], [-1.591, 3.569, -10.16], [-4.72, 3.491, -10.123], [-9.598, 3.227, -9.138], [-6.435, 6.348, -9.107], [-3.217, 6.362, -9.092], [-0.035, 6.359, -9.096], [-6.381, 3.262, -9.085], [0.03, 3.188, -9.086], [-3.162, 3.261, -8.998], [-3.174, 8.014, -8.009], [-6.426, 8.001, -8.012], [-3.234, 1.592, -7.963], [-0.036, 1.6, -7.941], [0.067, 4.787, -7.937], [-6.389, 4.815, -7.894], [-3.224, 4.832, -7.862], [-4.802, 8.002, -6.867], [-4.815, 1.616, -6.813], [-1.626, 1.583, -6.806], [-8.023, 4.802, -6.806], [-1.574, 4.808, -6.803], [1.634, 4.821, -6.798], [-4.813, 4.817, -6.744], [-1.607, 3.199, -5.674], [-1.591, 6.416, -5.674], [-8.006, 6.411, -5.673], [1.606, 6.407, -5.66], [-4.812, 3.2, -5.654], [-4.807, 6.43, -5.664], [-8.016, 3.19, -5.69], [0.004, -0.002, -4.536], [0.001, 3.204, -4.538], [-6.418, 3.199, -4.535], [-6.408, 6.414, -4.531], [0.003, 6.411, -4.53], [-3.205, 3.203, -4.53], [-3.199, 6.415, -4.536], [0.0, 1.602, -3.399], [0.0, 4.807, -3.399], [-6.409, 4.807, -3.399], [-6.409, 8.012, -3.399], [-3.205, 1.602, -3.399], [-3.205, 4.807, -3.399], [-3.205, 8.012, -3.399], [-4.807, 8.012, -2.266], [-8.012, 4.807, -2.266], [-4.807, 1.602, -2.266], [-4.807, 4.807, -2.266], [1.602, 4.807, -2.266], [-1.602, 1.602, -2.266], [-1.602, 4.807, -2.266], [-8.012, 3.205, -1.133], [-8.012, 6.409, -1.133], [-4.807, 3.205, -1.133], [-4.807, 6.409, -1.133], [1.602, 6.409, -1.133], [-1.602, 3.205, -1.133], [-1.602, 6.409, -1.133], [-3.205, 6.409, 0.0], [-6.409, 3.205, 0.0], [0.0, 6.409, 0.0], [-3.205, 3.205, 0.0], [-6.409, 6.409, 0.0], [-9.614, 3.205, 0.0], [0.0, 3.205, 0.0], [-3.205, 8.012, 1.133], [-6.409, 4.807, 1.133], [-3.205, 1.602, 1.133], [-3.205, 4.807, 1.133], [-6.409, 8.012, 1.133], [0.0, 1.602, 1.133], [0.0, 4.807, 1.133], [-1.602, 4.807, 2.266], [-4.807, 1.602, 2.266], [1.602, 4.807, 2.266], [-1.602, 1.602, 2.266], [-4.807, 4.807, 2.266], [-4.807, 8.012, 2.266], [-8.012, 4.807, 2.266], [-1.602, 6.409, 3.399], [-4.807, 3.205, 3.399], [1.602, 6.409, 3.399], [-1.602, 3.205, 3.399], [-4.807, 6.409, 3.399], [-8.012, 3.205, 3.399], [1.602, 3.205, 3.399], [-0.002, 3.215, 4.55], [0.005, 6.399, 4.541], [-6.414, 6.426, 4.527], [-9.618, 3.22, 4.537], [-3.199, 3.184, 4.54], [-3.205, 6.396, 4.524], [-6.41, 3.206, 4.52], [0.007, 4.813, 5.705], [-3.193, 1.573, 5.685], [-6.422, 8.033, 5.67], [-0.01, 1.616, 5.688], [-3.193, 4.79, 5.663], [-3.203, 8.001, 5.639], [-6.423, 4.819, 5.639], [-4.823, 4.792, 6.746], [-4.801, 8.042, 6.76], [-1.613, 7.959, 6.78], [-8.004, 4.851, 6.799], [-1.606, 4.786, 6.84], [-1.601, 1.587, 6.858], [1.616, 4.834, 6.861], [-4.801, 6.418, 7.832], [-4.834, 3.161, 7.846], [-8.003, 3.251, 7.896], [-1.61, 3.186, 7.987], [1.616, 3.23, 7.99], [-1.637, 6.38, 7.994], [1.627, 6.415, 8.06], [-3.289, 3.222, 9.011], [-6.407, 3.196, 9.006], [-6.312, 6.431, 9.046], [-3.303, 6.403, 9.073], [0.0, 3.173, 9.144], [-9.502, 3.238, 9.15], [-0.031, 6.372, 9.165], [-6.0, 4.778, 10.11], [-3.588, 1.66, 10.148], [-3.58, 8.017, 10.189], [-3.625, 4.786, 10.199], [-5.934, 8.011, 10.235], [-0.1, 4.722, 10.298], [0.285, 1.624, 10.306], [-7.462, 6.265, 11.718], [-2.368, 2.17, 11.86], [-5.126, 2.97, 11.946], [0.35, 6.099, 12.254], [-2.364, 4.545, 12.66], [-4.627, 7.673, 12.769], [-0.22, 1.212, 12.859], [-7.23, 3.884, 13.492], [-1.956, 7.061, 13.566], [0.258, 3.817, 13.669], [-5.369, 5.073, 13.907], [-3.237, 1.851, 13.913], [2.138, 5.045, 13.938], [-5.885, 2.483, 14.73], [-7.964, 5.645, 14.782], [-0.578, 5.667, 14.804], [-3.906, 3.72, 14.966], [-6.03, 6.899, 15.041], [1.424, 6.885, 15.066], [-3.418, 6.239, 15.677], [-8.726, 3.025, 15.645], [-1.31, 3.031, 15.709], [-6.058, 4.623, 16.512], [1.391, 4.62, 16.519], [-3.973, 1.454, 16.493], [-3.377, 8.487, 17.135], [0.908, 2.054, 17.12], [-1.252, 5.281, 17.149], [-5.376, 7.308, 17.387], [-1.095, 0.876, 17.372], [-3.273, 4.09, 17.362], [-2.55, 6.73, 18.397], [-7.901, 3.495, 18.378], [-0.388, 3.492, 18.37], [-4.551, 5.532, 18.621], [-6.692, 8.724, 18.639], [-2.413, 2.316, 18.602], [-5.055, 2.975, 19.279], [-7.186, 6.162, 19.247], [0.299, 6.161, 19.253], [-4.521, 7.766, 20.085], [-0.252, 1.366, 20.076], [-2.338, 4.576, 20.024]]}, "structure_relaxed_in_r2scan": {"lattice_angstrom": [[3.205, 6.409, 0.0], [-9.614, 3.205, 0.0], [-2.121, -0.364, 35.849]], "species": ["Si", "Si", "Si", "Ni", "Ni", "Ni", "Ni", "Ni", "Ni", "Si", "Si", "Si", "Sc", "Sc", "Sc", "Sc", "Sc", "Sc", "P", "P", "P", "P", "P", "P", "P", "P", "P", "B", "B", "B", "B", "B", "B", "B", "P", "P", "P", "P", "P", "P", "P", "B", "B", "B", "B", "B", "B", "B", "P", "P", "P", "P", "P", "P", "P", "B", "B", "B", "B", "B", "B", "B", "P", "P", "P", "P", "P", "P", "P", "B", "B", "B", "B", "B", "B", "B", "P", "P", "P", "P", "P", "P", "P", "B", "B", "B", "B", "B", "B", "B", "P", "P", "P", "P", "P", "P", "P", "B", "B", "B", "B", "B", "B", "B", "P", "P", "P", "P", "P", "P", "P", "B", "B", "B", "B", "B", "B", "B", "P", "P", "P", "P", "P", "P", "P", "B", "B", "B", "B", "B", "B", "B", "P", "P", "P", "P", "P", "P", "P", "B", "B", "B", "B", "B", "B", "B", "P", "P", "P", "P", "P", "P", "P", "Sc", "P", "Sc", "Sc", "Sc", "Sc", "Sc", "Si", "Si", "Si", "Ni", "Ni", "Ni", "Ni", "Ni", "Ni", "Si", "Si", "Si", "Sc", "Sc", "Sc", "Sc", "Sc", "Sc", "Si", "Si", "Si", "Ni", "Ni", "Ni", "Ni", "Ni", "Ni", "Si", "Si", "Si", "Sc", "Sc", "Sc", "Sc", "Sc", "Sc"], "cartesian_positions_angstrom": [[-7.191, 7.496, -15.161], [-5.098, 4.321, -15.158], [-2.94, 1.131, -15.122], [-0.852, 2.281, -15.041], [-3.043, 5.509, -15.03], [-5.177, 8.703, -14.975], [1.561, 6.063, -14.02], [-3.876, 2.883, -13.948], [-5.997, 6.013, -13.912], [-1.828, 3.981, -13.922], [-4.001, 7.175, -13.818], [0.315, 0.793, -13.785], [-1.238, 6.432, -12.96], [0.99, 3.286, -12.969], [-6.719, 3.511, -12.944], [-1.899, 1.862, -12.236], [-3.955, 5.011, -12.109], [-5.951, 8.016, -12.02], [1.046, 5.589, -11.958], [-4.557, 2.305, -11.918], [-8.026, 5.94, -10.28], [-1.636, 5.898, -10.242], [-7.965, 3.536, -10.238], [-4.826, 6.546, -10.193], [1.558, 6.692, -10.163], [-1.61, 3.565, -10.135], [-4.75, 3.438, -10.121], [-9.607, 3.225, -9.12], [-6.433, 6.35, -9.112], [-3.21, 6.372, -9.091], [-0.038, 6.372, -9.073], [-6.398, 3.244, -9.083], [0.024, 3.187, -9.085], [-3.185, 3.262, -8.994], [-3.179, 8.012, -7.991], [-6.43, 7.996, -8.001], [-3.239, 1.603, -7.946], [-0.037, 1.607, -7.931], [0.055, 4.787, -7.93], [-6.389, 4.808, -7.903], [-3.229, 4.837, -7.865], [-4.806, 7.997, -6.862], [-4.82, 1.614, -6.801], [-1.628, 1.588, -6.8], [-8.02, 4.8, -6.81], [-1.586, 4.809, -6.801], [1.626, 4.816, -6.796], [-4.816, 4.817, -6.749], [-1.608, 3.204, -5.672], [-1.592, 6.413, -5.667], [-8.007, 6.406, -5.673], [1.606, 6.408, -5.662], [-4.815, 3.203, -5.653], [-4.813, 6.428, -5.665], [-8.017, 3.188, -5.69], [0.004, -0.002, -4.535], [-0.001, 3.203, -4.538], [-6.418, 3.199, -4.534], [-6.411, 6.413, -4.53], [0.005, 6.411, -4.53], [-3.207, 3.203, -4.53], [-3.206, 6.412, -4.537], [0.0, 1.602, -3.399], [0.0, 4.807, -3.399], [-6.409, 4.807, -3.399], [-6.409, 8.012, -3.399], [-3.205, 1.602, -3.399], [-3.205, 4.807, -3.399], [-3.205, 8.012, -3.399], [-4.807, 8.012, -2.266], [-8.012, 4.807, -2.266], [-4.807, 1.602, -2.266], [-4.807, 4.807, -2.266], [1.602, 4.807, -2.266], [-1.602, 1.602, -2.266], [-1.602, 4.807, -2.266], [-8.012, 3.205, -1.133], [-8.012, 6.409, -1.133], [-4.807, 3.205, -1.133], [-4.807, 6.409, -1.133], [1.602, 6.409, -1.133], [-1.602, 3.205, -1.133], [-1.602, 6.409, -1.133], [-3.205, 6.409, 0.0], [-6.409, 3.205, 0.0], [0.0, 6.409, 0.0], [-3.205, 3.205, 0.0], [-6.409, 6.409, 0.0], [-9.614, 3.205, 0.0], [0.0, 3.205, 0.0], [-3.205, 8.012, 1.133], [-6.409, 4.807, 1.133], [-3.205, 1.602, 1.133], [-3.205, 4.807, 1.133], [-6.409, 8.012, 1.133], [0.0, 1.602, 1.133], [0.0, 4.807, 1.133], [-1.602, 4.807, 2.266], [-4.807, 1.602, 2.266], [1.602, 4.807, 2.266], [-1.602, 1.602, 2.266], [-4.807, 4.807, 2.266], [-4.807, 8.012, 2.266], [-8.012, 4.807, 2.266], [-1.602, 6.409, 3.399], [-4.807, 3.205, 3.399], [1.602, 6.409, 3.399], [-1.602, 3.205, 3.399], [-4.807, 6.409, 3.399], [-8.012, 3.205, 3.399], [1.602, 3.205, 3.399], [-0.002, 3.21, 4.549], [0.006, 6.397, 4.538], [-6.414, 6.426, 4.527], [-9.616, 3.219, 4.538], [-3.199, 3.189, 4.54], [-3.205, 6.4, 4.521], [-6.41, 3.208, 4.521], [0.005, 4.812, 5.702], [-3.196, 1.571, 5.68], [-6.419, 8.031, 5.671], [-0.01, 1.614, 5.689], [-3.194, 4.796, 5.659], [-3.201, 8.004, 5.636], [-6.422, 4.822, 5.64], [-4.82, 4.794, 6.745], [-4.796, 8.041, 6.759], [-1.616, 7.959, 6.776], [-8.007, 4.848, 6.8], [-1.608, 4.793, 6.834], [-1.603, 1.583, 6.852], [1.618, 4.829, 6.858], [-4.799, 6.417, 7.833], [-4.841, 3.16, 7.839], [-8.002, 3.249, 7.9], [-1.614, 3.189, 7.97], [1.618, 3.229, 7.991], [-1.631, 6.386, 7.99], [1.629, 6.411, 8.059], [-3.285, 3.212, 8.99], [-6.407, 3.191, 9.003], [-6.308, 6.422, 9.043], [-3.297, 6.403, 9.071], [-0.013, 3.181, 9.138], [-9.502, 3.238, 9.166], [-0.027, 6.375, 9.165], [-6.004, 4.766, 10.091], [-3.554, 1.669, 10.138], [-3.562, 8.021, 10.172], [-3.638, 4.767, 10.157], [-5.911, 7.991, 10.216], [-0.112, 4.739, 10.289], [0.284, 1.635, 10.31], [-7.421, 6.27, 11.776], [-2.285, 2.215, 11.808], [-5.086, 2.986, 11.996], [0.384, 6.14, 12.23], [-2.324, 4.597, 12.626], [-4.593, 7.678, 12.771], [-0.185, 1.204, 12.86], [-7.173, 3.929, 13.55], [-1.859, 7.128, 13.64], [0.309, 3.885, 13.687], [-5.267, 5.135, 13.814], [-3.069, 1.906, 13.844], [2.261, 5.068, 13.851], [-5.989, 2.451, 14.808], [-8.048, 5.632, 14.82], [-0.65, 5.629, 14.853], [-3.95, 3.675, 14.901], [-6.056, 6.87, 15.024], [1.402, 6.836, 15.015], [-3.433, 6.214, 15.658], [-8.741, 3.003, 15.648], [-1.307, 3.008, 15.674], [-6.088, 4.589, 16.454], [1.37, 4.591, 16.475], [-3.995, 1.42, 16.432], [-3.42, 8.436, 17.148], [0.858, 2.014, 17.144], [-1.301, 5.231, 17.163], [-5.454, 7.272, 17.313], [-1.189, 0.839, 17.284], [-3.348, 4.044, 17.26], [-2.444, 6.77, 18.418], [-7.802, 3.532, 18.392], [-0.298, 3.543, 18.386], [-4.49, 5.574, 18.516], [-6.646, 8.77, 18.546], [-2.358, 2.364, 18.5], [-5.028, 2.991, 19.233], [-7.158, 6.187, 19.22], [0.316, 6.191, 19.228], [-4.512, 7.789, 20.03], [-0.233, 1.382, 20.014], [-2.331, 4.584, 19.985]]}}, {"contact_face": "(110)", "contact_strains_percent": [3.7, -5.1], "area_angstrom2": 51.3, "formula": "B45Ni16P51Sc19Si15", "electron_barrier_eV": 1.1, "hole_barrier_eV": 0.85, "interface_energy_J_per_m2": 1.26, "rough_electron_barriers_at_the_semiconductors_upper_and_lower_faces_from_the_field_in_its_middle_eV": [1.17, 1.04], "k_mesh": [4, 4, 1], "largest_force_eV_per_angstrom": 0.111, "relaxation_settled": true, "thickest_mixed_layer_angstrom": 1.8, "contact_atoms": 50, "contact_atoms_over_3.6_angstrom_from_the_semiconductors": 32, "structure_from_the_learned_potential": {"lattice_angstrom": [[3.205, 6.409, 0.0], [-6.409, 3.205, 0.0], [0.507, -1.642, 37.562]], "species": ["Ni", "Si", "Ni", "Si", "Sc", "Sc", "Si", "Ni", "Ni", "Sc", "Sc", "P", "P", "P", "P", "P", "B", "B", "B", "B", "B", "P", "P", "P", "P", "P", "B", "B", "B", "B", "B", "P", "P", "P", "P", "P", "B", "B", "B", "B", "B", "P", "P", "P", "P", "P", "B", "B", "B", "B", "B", "P", "P", "P", "P", "P", "B", "B", "B", "B", "B", "P", "P", "P", "P", "P", "B", "B", "B", "B", "B", "P", "P", "P", "P", "P", "B", "B", "B", "B", "B", "P", "P", "P", "P", "P", "B", "B", "B", "B", "B", "P", "P", "P", "P", "P", "B", "B", "B", "B", "B", "P", "P", "P", "P", "P", "Sc", "Ni", "Sc", "Sc", "P", "Ni", "Si", "Si", "Sc", "Sc", "Si", "Ni", "Si", "Ni", "Sc", "Sc", "Ni", "Si", "Si", "Ni", "Sc", "Sc", "Ni", "Si", "Si", "Ni", "Sc", "Sc", "Ni", "Si", "Si", "Ni", "Sc", "Sc", "Ni", "Si", "Si", "Ni", "Sc", "Sc"], "cartesian_positions_angstrom": [[-3.624, 3.043, -14.26], [1.153, 4.634, -14.247], [1.675, 6.975, -13.972], [-3.038, 5.308, -13.94], [-1.119, 3.194, -13.189], [-2.791, 8.578, -13.108], [-0.076, 7.837, -12.734], [-4.606, 6.418, -12.594], [-1.776, 6.214, -12.316], [0.465, 5.371, -11.627], [-3.422, 4.279, -11.457], [-4.795, 6.363, -10.363], [-1.545, 2.756, -10.256], [-1.646, 6.824, -10.215], [-4.911, 2.726, -10.163], [1.692, 6.894, -10.128], [0.035, 3.151, -9.132], [-3.24, 6.451, -9.113], [-3.204, 3.107, -9.105], [0.009, 6.506, -9.094], [0.001, 0.007, -8.987], [-0.008, 4.81, -8.033], [-3.188, 4.798, -8.019], [-3.275, 8.004, -7.902], [0.073, 1.613, -7.901], [0.001, 8.013, -7.865], [-1.596, 4.804, -6.862], [-4.76, 4.81, -6.796], [1.557, 4.804, -6.798], [-1.632, 8.015, -6.784], [-1.57, 1.606, -6.784], [-4.802, 3.209, -5.66], [1.605, 3.206, -5.665], [1.597, 6.406, -5.663], [-1.59, 3.217, -5.678], [-1.609, 6.397, -5.682], [-0.006, 6.409, -4.536], [-3.196, 3.206, -4.535], [-3.203, 6.41, -4.534], [-0.0, 0.001, -4.53], [0.004, 3.204, -4.533], [-3.205, 1.602, -3.399], [-3.205, 4.807, -3.399], [-3.205, 8.012, -3.399], [0.0, 1.602, -3.399], [0.0, 4.807, -3.399], [1.602, 4.807, -2.266], [-1.602, 1.602, -2.266], [-1.602, 4.807, -2.266], [-1.602, 8.012, -2.266], [-4.807, 4.807, -2.266], [1.602, 6.409, -1.133], [-1.602, 3.205, -1.133], [-1.602, 6.409, -1.133], [-4.807, 3.205, -1.133], [1.602, 3.205, -1.133], [-3.205, 6.409, 0.0], [0.0, 0.0, 0.0], [0.0, 3.205, 0.0], [0.0, 6.409, 0.0], [-3.205, 3.205, 0.0], [-3.205, 8.012, 1.133], [0.0, 1.602, 1.133], [0.0, 4.807, 1.133], [-3.205, 1.602, 1.133], [-3.205, 4.807, 1.133], [-1.602, 4.807, 2.266], [-1.602, 8.012, 2.266], [-4.807, 4.807, 2.266], [1.602, 4.807, 2.266], [-1.602, 1.602, 2.266], [-1.602, 6.409, 3.399], [-4.807, 3.205, 3.399], [1.602, 3.205, 3.399], [1.602, 6.409, 3.399], [-1.602, 3.205, 3.399], [-0.0, 3.212, 4.54], [-0.001, 6.41, 4.532], [-3.203, 3.201, 4.538], [-3.207, 6.402, 4.531], [0.002, 0.006, 4.53], [-0.001, 4.82, 5.68], [-3.21, 1.591, 5.673], [-3.2, 4.798, 5.677], [-3.206, 8.01, 5.647], [-0.001, 1.61, 5.675], [1.622, 4.833, 6.786], [-1.626, 7.989, 6.791], [-1.609, 1.608, 6.81], [-4.802, 4.793, 6.811], [-1.602, 4.813, 6.832], [1.614, 3.234, 7.894], [-4.835, 3.149, 7.922], [1.632, 6.424, 7.952], [-1.61, 3.206, 7.953], [-1.619, 6.42, 7.985], [0.039, 3.19, 9.011], [-3.256, 3.181, 9.039], [0.037, 6.42, 9.075], [-3.182, 9.601, 9.143], [-3.274, 6.451, 9.161], [0.017, 4.776, 10.096], [-3.67, 4.738, 10.187], [0.304, 1.631, 10.21], [-2.982, 1.62, 10.217], [-3.374, 8.073, 10.425], [-1.681, 6.25, 11.214], [-1.261, 2.015, 11.717], [-3.876, 2.813, 12.298], [1.013, 4.272, 12.355], [0.969, 6.962, 13.032], [-2.886, 7.86, 13.19], [-3.578, 5.604, 13.248], [-1.498, 3.698, 13.267], [0.309, 1.37, 13.906], [-1.086, 6.16, 14.331], [1.645, 5.602, 14.732], [-3.259, 4.049, 14.808], [-1.681, 8.758, 14.988], [-0.08, 3.814, 15.094], [-3.784, 6.61, 15.853], [-2.198, 1.855, 15.73], [2.998, 6.302, 16.419], [-1.881, 4.735, 16.518], [0.27, 2.237, 16.755], [-1.374, 7.247, 16.788], [0.593, 5.227, 17.442], [-4.214, 3.589, 17.5], [-1.439, 3.205, 18.165], [-3.196, 8.022, 18.194], [0.182, 7.794, 18.472], [-4.785, 6.147, 18.508], [-2.007, 5.804, 19.191], [-0.402, 0.974, 19.212], [-1.65, 8.596, 19.86], [-0.108, 3.916, 19.882], [-4.329, 4.589, 20.197], [0.411, 6.31, 20.238], [-4.047, 7.524, 20.889], [-2.429, 2.711, 20.901], [0.313, 2.324, 21.554], [-1.415, 7.143, 21.651], [1.925, 6.898, 21.921], [-2.965, 5.274, 21.957], [-0.293, 4.867, 22.546], [-5.018, 3.319, 22.578]]}, "structure_relaxed_in_r2scan": {"lattice_angstrom": [[3.205, 6.409, 0.0], [-6.409, 3.205, 0.0], [0.473, -1.63, 37.575]], "species": ["Ni", "Si", "Ni", "Si", "Sc", "Sc", "Si", "Ni", "Ni", "Sc", "Sc", "P", "P", "P", "P", "P", "B", "B", "B", "B", "B", "P", "P", "P", "P", "P", "B", "B", "B", "B", "B", "P", "P", "P", "P", "P", "B", "B", "B", "B", "B", "P", "P", "P", "P", "P", "B", "B", "B", "B", "B", "P", "P", "P", "P", "P", "B", "B", "B", "B", "B", "P", "P", "P", "P", "P", "B", "B", "B", "B", "B", "P", "P", "P", "P", "P", "B", "B", "B", "B", "B", "P", "P", "P", "P", "P", "B", "B", "B", "B", "B", "P", "P", "P", "P", "P", "B", "B", "B", "B", "B", "P", "P", "P", "P", "P", "Sc", "Ni", "Sc", "Sc", "P", "Ni", "Si", "Si", "Sc", "Sc", "Si", "Ni", "Si", "Ni", "Sc", "Sc", "Ni", "Si", "Si", "Ni", "Sc", "Sc", "Ni", "Si", "Si", "Ni", "Sc", "Sc", "Ni", "Si", "Si", "Ni", "Sc", "Sc", "Ni", "Si", "Si", "Ni", "Sc", "Sc"], "cartesian_positions_angstrom": [[-3.617, 3.098, -14.319], [1.136, 4.598, -14.327], [1.627, 6.942, -14.018], [-3.05, 5.346, -13.948], [-1.1, 3.091, -13.098], [-2.8, 8.496, -13.278], [-0.106, 7.89, -12.782], [-4.668, 6.412, -12.606], [-1.77, 6.213, -12.314], [0.524, 5.451, -11.768], [-3.459, 4.312, -11.487], [-4.8, 6.414, -10.352], [-1.543, 2.757, -10.211], [-1.636, 6.79, -10.209], [-4.906, 2.702, -10.154], [1.686, 6.88, -10.086], [0.045, 3.158, -9.121], [-3.241, 6.459, -9.11], [-3.208, 3.112, -9.096], [0.004, 6.496, -9.069], [0.01, -0.001, -8.988], [-0.011, 4.809, -8.01], [-3.191, 4.802, -8.011], [-3.266, 8.009, -7.892], [0.076, 1.607, -7.899], [-0.006, 8.014, -7.866], [-1.599, 4.804, -6.85], [-4.759, 4.808, -6.794], [1.558, 4.808, -6.797], [-1.628, 8.017, -6.778], [-1.574, 1.602, -6.787], [-4.8, 3.21, -5.657], [1.604, 3.206, -5.666], [1.596, 6.407, -5.661], [-1.592, 3.213, -5.678], [-1.61, 6.4, -5.678], [-0.006, 6.408, -4.535], [-3.196, 3.205, -4.535], [-3.206, 6.411, -4.534], [0.0, 0.001, -4.531], [0.002, 3.203, -4.534], [-3.205, 1.602, -3.399], [-3.205, 4.807, -3.399], [-3.205, 8.012, -3.399], [0.0, 1.602, -3.399], [0.0, 4.807, -3.399], [1.602, 4.807, -2.266], [-1.602, 1.602, -2.266], [-1.602, 4.807, -2.266], [-1.602, 8.012, -2.266], [-4.807, 4.807, -2.266], [1.602, 6.409, -1.133], [-1.602, 3.205, -1.133], [-1.602, 6.409, -1.133], [-4.807, 3.205, -1.133], [1.602, 3.205, -1.133], [-3.205, 6.409, 0.0], [0.0, 0.0, 0.0], [0.0, 3.205, 0.0], [0.0, 6.409, 0.0], [-3.205, 3.205, 0.0], [-3.205, 8.012, 1.133], [0.0, 1.602, 1.133], [0.0, 4.807, 1.133], [-3.205, 1.602, 1.133], [-3.205, 4.807, 1.133], [-1.602, 4.807, 2.266], [-1.602, 8.012, 2.266], [-4.807, 4.807, 2.266], [1.602, 4.807, 2.266], [-1.602, 1.602, 2.266], [-1.602, 6.409, 3.399], [-4.807, 3.205, 3.399], [1.602, 3.205, 3.399], [1.602, 6.409, 3.399], [-1.602, 3.205, 3.399], [0.0, 3.212, 4.54], [0.0, 6.412, 4.531], [-3.202, 3.202, 4.537], [-3.206, 6.406, 4.531], [0.004, 0.006, 4.531], [0.0, 4.822, 5.677], [-3.208, 1.594, 5.67], [-3.197, 4.803, 5.675], [-3.204, 8.013, 5.651], [0.008, 1.611, 5.672], [1.622, 4.835, 6.788], [-1.622, 7.994, 6.79], [-1.602, 1.61, 6.801], [-4.795, 4.796, 6.809], [-1.598, 4.82, 6.829], [1.619, 3.233, 7.896], [-4.819, 3.156, 7.922], [1.644, 6.429, 7.944], [-1.612, 3.21, 7.941], [-1.614, 6.428, 7.981], [0.039, 3.194, 9.0], [-3.24, 3.188, 9.05], [0.049, 6.438, 9.069], [-3.175, 9.604, 9.127], [-3.268, 6.447, 9.15], [0.018, 4.78, 10.08], [-3.648, 4.756, 10.175], [0.278, 1.634, 10.199], [-2.975, 1.633, 10.216], [-3.36, 8.074, 10.388], [-1.65, 6.27, 11.242], [-1.248, 1.983, 11.732], [-3.842, 2.716, 12.382], [1.018, 4.268, 12.327], [0.944, 6.924, 13.049], [-2.916, 7.834, 13.304], [-3.577, 5.596, 13.217], [-1.48, 3.694, 13.256], [0.298, 1.349, 13.89], [-1.108, 6.153, 14.33], [1.629, 5.544, 14.722], [-3.253, 4.05, 14.778], [-1.647, 8.767, 15.018], [-0.084, 3.808, 15.124], [-3.792, 6.582, 15.857], [-2.192, 1.831, 15.701], [2.986, 6.307, 16.396], [-1.878, 4.723, 16.506], [0.252, 2.233, 16.764], [-1.354, 7.223, 16.793], [0.597, 5.226, 17.449], [-4.205, 3.598, 17.498], [-1.448, 3.18, 18.135], [-3.184, 8.018, 18.162], [0.164, 7.791, 18.481], [-4.787, 6.16, 18.498], [-2.028, 5.785, 19.156], [-0.425, 0.951, 19.202], [-1.658, 8.627, 19.818], [-0.107, 3.896, 19.852], [-4.36, 4.601, 20.192], [0.394, 6.293, 20.221], [-4.053, 7.533, 20.865], [-2.449, 2.747, 20.878], [0.264, 2.286, 21.535], [-1.399, 7.16, 21.578], [1.866, 6.921, 21.944], [-2.984, 5.303, 21.908], [-0.331, 4.876, 22.508], [-5.048, 3.313, 22.563]]}}], "notes_on_the_results": {"notes": ["in cells 1 and 2 the two interfaces together are rich in the semiconductor's anions, as the search could choose among a face's endings and add atoms; a real contact with fewer to draw on could have another barrier", "in 1 of its 2 cells the two crystals have mixed, so the interface isn't abrupt: the barrier there is that of the mixed layer found, and not of the contact's own crystal and face, and the interface energy includes the heat of that reaction, as far as this thin cell and short search let it go", "the search could add or remove atoms at the chemical potentials given, as if from a reservoir, and the interface energy includes what that gained; had the two crystals been their only source, with pure elements left over, the same cells would give 2.62 J/m², or less if those elements reacted in turn"]}, "run_times": ["structure search with the learned potential PET-MAD, 2 runs (146 to 196 atoms): 898 to 988 s each on 16 vCPUs (AMD EPYC, Intel Xeon).", "r²SCAN relaxation in our DFT code, 2 runs (146 to 196 atoms): 71 to 290 s each on 16 vCPUs (AMD EPYC).", "r²SCAN single point in our DFT code (196 atoms): 1,230 s on 16 vCPUs (AMD EPYC).", "r²SCAN single point in our DFT code (146 atoms): 166 s on 16 vCPUs (AMD EPYC)."]}